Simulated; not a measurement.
{"formula": "PdCrO2", "space_group": "R-3m", "property": "cell", "units": {"volume": "Å³ per atom", "a": "Å", "c": "Å"}, "notes": ["A calculated cell leaves out zero-point and thermal expansion, unless its method names them.", "The starting structure is a calculated one from the Materials Project, with 4 atoms in the primitive cell.", "The ground states with a U are in r²SCAN+U (U = 1 eV on Cr) and PBE+U (U = 2.8 eV on Cr).", "Each ground state has the lowest of a few collinear magnetic orders, which needn't be the real crystal's.", "A method without structure_from relaxed the crystal itself. Its time sums all of its runs on this crystal, with any search of magnetic orders. A method with structure_from starts from that ground state, whose runs its time leaves out, and so does one with relaxed_again_from, which then relaxes the crystal by its own method. Runs on elements and free atoms, which many crystals share, are mostly left out too. Machines differ, so like runs' times can differ severalfold. K-points are counted before symmetry."], "notes_on_several_methods": [{"methods": ["LDA", "AM05", "BLYP", "PBE", "PBEsol", "revPBE", "RPBE", "BEEF-vdW", "optB86b-vdW", "optB88-vdW", "PBE+D3", "rev-vdW-DF2", "revPBE+D3", "rVV10", "vdW-DF-cx", "vdW-DF2", "vdW-DF3-opt2", "LAK", "MS2", "revTPSS", "r²SCAN", "r²SCAN+D3", "r²SCAN+D4", "r²SCAN+rVV10", "SCAN"], "note": "The ground state's runs didn't search the filling of the open d or f shell, so a state of lower energy, perhaps with a gap, may have been missed."}], "calculated": {"the local density approximation": [{"method": "LDA", "program": "our DFT code", "values": {"volume": 10.25, "a": 2.791, "c": 18.23}, "magnetic_order": "antiferromagnetic", "vCPU_hours": 1.4, "longest_run": "Our DFT code, LDA single point with band energies (16 atoms, 1,568 k-points, bands at 387 k-points, spin-polarised): 34 s on 16 vCPUs (AMD EPYC)"}], "GGAs": [{"method": "AM05", "program": "VASP 6.6.1", "values": {"volume": 10.75, "a": 2.857, "c": 18.246}, "magnetic_order": "antiferromagnetic"}, {"method": "BLYP", "program": "our DFT code", "values": {"volume": 11.88, "a": 2.985, "c": 18.476}, "magnetic_order": "antiferromagnetic", "vCPU_hours": 1.5, "longest_run": "Our DFT code, BLYP single point with band energies (16 atoms, 1,568 k-points, bands at 348 k-points, spin-polarised): 63 s on 16 vCPUs (AMD EPYC)"}, {"method": "PBE", "program": "our DFT code", "values": {"volume": 11.34, "a": 2.928, "c": 18.332}, "magnetic_order": "antiferromagnetic", "vCPU_hours": 1.5, "longest_run": "Our DFT code, PBE single point with band energies (16 atoms, 1,568 k-points, bands at 344 k-points, spin-polarised): 62 s on 16 vCPUs (AMD EPYC)"}, {"method": "PBEsol", "program": "our DFT code", "values": {"volume": 10.75, "a": 2.858, "c": 18.229}, "magnetic_order": "antiferromagnetic", "vCPU_hours": 0.87, "longest_run": "Our DFT code, PBEsol single point (16 atoms, 1,568 k-points, spin-polarised): 39 s on 16 vCPUs (AMD EPYC)"}, {"method": "revPBE", "program": "our DFT code", "values": {"volume": 11.63, "a": 2.96, "c": 18.394}, "magnetic_order": "antiferromagnetic", "vCPU_hours": 1.7, "longest_run": "Our DFT code, revPBE single point (16 atoms, 1,568 k-points, spin-polarised): 2.2 min on 16 vCPUs (Intel Xeon)"}, {"method": "RPBE", "program": "our DFT code", "values": {"volume": 11.75, "a": 2.973, "c": 18.416}, "magnetic_order": "antiferromagnetic", "vCPU_hours": 2.3, "longest_run": "Our DFT code, RPBE relaxation (16 atoms, 1,568 k-points, spin-polarised, 5 steps): 3.4 min on 16 vCPUs (Intel Xeon)"}], "GGAs with dispersion forces": [{"method": "BEEF-vdW", "program": "VASP 6.6.1", "values": {"volume": 11.69, "a": 2.967, "c": 18.399}, "magnetic_order": "antiferromagnetic"}, {"method": "optB86b-vdW", "program": "VASP 6.6.1", "values": {"volume": 11.04, "a": 2.889, "c": 18.33}, "magnetic_order": "antiferromagnetic"}, {"method": "optB88-vdW", "program": "VASP 6.6.1", "values": {"volume": 11.25, "a": 2.914, "c": 18.361}, "magnetic_order": "antiferromagnetic"}, {"method": "PBE+D3", "program": "our DFT code", "values": {"volume": 11.04, "a": 2.891, "c": 18.309}, "magnetic_order": "antiferromagnetic", "vCPU_hours": 1.2, "longest_run": "Our DFT code, PBE+D3 single point with band energies (16 atoms, 1,568 k-points, bands at 344 k-points, spin-polarised): 52 s on 16 vCPUs (AMD EPYC)"}, {"method": "rev-vdW-DF2", "program": "VASP 6.6.1", "values": {"volume": 11.08, "a": 2.894, "c": 18.328}, "magnetic_order": "antiferromagnetic"}, {"method": "revPBE+D3", "program": "our DFT code", "values": {"volume": 11.01, "a": 2.884, "c": 18.349}, "magnetic_order": "antiferromagnetic", "vCPU_hours": 1.1, "longest_run": "Our DFT code, revPBE+D3 single point with band energies (16 atoms, 1,568 k-points, bands at 344 k-points, spin-polarised): 59 s on 16 vCPUs (AMD EPYC)"}, {"method": "rVV10", "program": "VASP 6.6.1", "values": {"volume": 11.55, "a": 2.943, "c": 18.47}, "magnetic_order": "antiferromagnetic"}, {"method": "vdW-DF-cx", "program": "VASP 6.6.1", "values": {"volume": 10.87, "a": 2.869, "c": 18.302}, "magnetic_order": "antiferromagnetic"}, {"method": "vdW-DF2", "program": "VASP 6.6.1", "values": {"volume": 12.23, "a": 3.014, "c": 18.653}, "magnetic_order": "antiferromagnetic"}, {"method": "vdW-DF3-opt2", "program": "VASP 6.6.1", "values": {"volume": 11.02, "a": 2.887, "c": 18.316}, "magnetic_order": "antiferromagnetic"}], "meta-GGAs": [{"method": "LAK", "program": "VASP 6.6.1", "values": {"volume": 11.79, "a": 2.986, "c": 18.321}, "magnetic_order": "antiferromagnetic"}, {"method": "MS2", "program": "VASP 6.6.1", "notes": ["In our tests on magnetic metals, MS2's runs in VASP on one structure settled in states up to 0.17 eV per atom apart."], "values": {"volume": 11.1, "a": 2.912, "c": 18.139}, "magnetic_order": "antiferromagnetic"}, {"method": "revTPSS", "program": "VASP 6.6.1", "values": {"volume": 11.03, "a": 2.889, "c": 18.322}, "magnetic_order": "antiferromagnetic"}, {"method": "r²SCAN", "program": "our DFT code", "values": {"volume": 11.16, "a": 2.917, "c": 18.17}, "magnetic_order": "antiferromagnetic", "vCPU_hours": 1.1, "H100_GPU_hours": 0.0027, "longest_run": "Our DFT code, r²SCAN relaxation (16 atoms, 1,568 k-points, spin-polarised, 5 steps): 1.7 min on 16 vCPUs (Intel Xeon)"}, {"method": "r²SCAN", "program": "VASP 6.6.1", "values": {"volume": 11.18, "a": 2.92, "c": 18.167}, "magnetic_order": "antiferromagnetic"}, {"method": "r²SCAN+D3", "program": "our DFT code", "values": {"volume": 11.04, "a": 2.903, "c": 18.151}, "magnetic_order": "antiferromagnetic", "vCPU_hours": 2.0, "longest_run": "Our DFT code, r²SCAN+D3 single point (16 atoms, 1,568 k-points, spin-polarised): 1.8 min on 16 vCPUs (Intel Xeon)"}, {"method": "r²SCAN+D4", "program": "our DFT code", "values": {"volume": 11.53, "a": 2.978, "c": 18.023}, "magnetic_order": "antiferromagnetic", "vCPU_hours": 1.1, "longest_run": "Our DFT code, r²SCAN+D4 single point (16 atoms, 1,568 k-points, spin-polarised): 42 s on 16 vCPUs (AMD EPYC)"}, {"method": "r²SCAN+rVV10", "program": "our DFT code", "values": {"volume": 11.04, "a": 2.902, "c": 18.157}, "magnetic_order": "antiferromagnetic", "vCPU_hours": 1.6, "longest_run": "Our DFT code, r²SCAN+rVV10 relaxation (8 atoms, 3,136 k-points, spin-polarised, 5 steps): 56 s on 16 vCPUs (AMD EPYC)"}, {"method": "SCAN", "program": "VASP 6.6.1", "values": {"volume": 11.11, "a": 2.915, "c": 18.118}, "magnetic_order": "antiferromagnetic"}], "functionals with a Hubbard U": [{"method": "PBE+U", "program": "our DFT code", "values": {"volume": 11.61, "a": 2.973, "c": 18.2}, "magnetic_order": "antiferromagnetic", "vCPU_hours": 1.3, "longest_run": "Our DFT code, PBE+U single point with band energies (16 atoms, 1,568 k-points, bands at 348 k-points, spin-polarised): 72 s on 16 vCPUs (Intel Xeon)"}, {"method": "r²SCAN+U", "program": "our DFT code", "values": {"volume": 11.24, "a": 2.929, "c": 18.145}, "magnetic_order": "antiferromagnetic", "vCPU_hours": 2.1, "longest_run": "Our DFT code, r²SCAN+U single point (16 atoms, 1,568 k-points, spin-polarised): 93 s on 16 vCPUs (Intel Xeon)"}], "hybrid functionals": [{"method": "B3LYP", "program": "our DFT code", "values": {"volume": 11.59, "a": 2.976, "c": 18.143}, "magnetic_order": "antiferromagnetic, undecided", "vCPU_hours": 30, "H100_GPU_hours": 0.0027, "longest_run": "Our DFT code, B3LYP relaxation (16 atoms, 200 k-points, spin-polarised, 5 steps): 30 min on 32 vCPUs (AMD EPYC)"}, {"method": "HSE06", "program": "our DFT code", "values": {"volume": 11.18, "a": 2.937, "c": 17.96}, "magnetic_order": "antiferromagnetic, undecided", "vCPU_hours": 19, "H100_GPU_hours": 0.0027, "longest_run": "Our DFT code, HSE06 relaxation (16 atoms, 200 k-points, spin-polarised, 5 steps): 14 min on 32 vCPUs (AMD EPYC)"}, {"method": "HSE06+D3", "program": "our DFT code", "values": {"volume": 10.89, "a": 2.901, "c": 17.916}, "magnetic_order": "antiferromagnetic, undecided", "vCPU_hours": 26, "longest_run": "Our DFT code, HSE06+D3 relaxation (16 atoms, 200 k-points, spin-polarised, 5 steps): 22 min on 32 vCPUs (AMD EPYC)"}, {"method": "HSEsol", "program": "our DFT code", "values": {"volume": 10.84, "a": 2.901, "c": 17.85}, "magnetic_order": "antiferromagnetic, undecided", "vCPU_hours": 29, "H100_GPU_hours": 0.0027, "longest_run": "Our DFT code, HSEsol relaxation (16 atoms, 200 k-points, spin-polarised, 5 steps): 24 min on 32 vCPUs (Intel Xeon)"}, {"method": "PBE0", "program": "our DFT code", "values": {"volume": 11.18, "a": 2.937, "c": 17.961}, "magnetic_order": "antiferromagnetic, undecided", "vCPU_hours": 26, "H100_GPU_hours": 0.0027, "longest_run": "Our DFT code, PBE0 single point (16 atoms, 200 k-points, spin-polarised): 17 min on 32 vCPUs (Intel Xeon)"}, {"method": "r²SCAN0", "program": "our DFT code", "values": {"volume": 11.08, "a": 2.925, "c": 17.943}, "magnetic_order": "antiferromagnetic, undecided", "vCPU_hours": 20, "H100_GPU_hours": 0.0027, "longest_run": "Our DFT code, r²SCAN0 relaxation (16 atoms, 200 k-points, spin-polarised, 5 steps): 16 min on 32 vCPUs (AMD EPYC)"}, {"method": "r²SCANh", "program": "our DFT code", "values": {"volume": 11.14, "a": 2.923, "c": 18.057}, "magnetic_order": "antiferromagnetic, undecided", "vCPU_hours": 34, "H100_GPU_hours": 0.0027, "longest_run": "Our DFT code, r²SCANh relaxation (16 atoms, 200 k-points, spin-polarised, 5 steps): 43 min on 32 vCPUs (AMD EPYC)"}]}, "without_a_value": [{"methods": ["OFR2 in VASP"], "why": "Our set-up doesn't run it."}]}